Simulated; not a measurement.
{"step": "BOH* → OH* + B*", "face": "Mo(321)", "about": "Part of a network of reactions for the thermal atomic layer deposition of Mo on itself. The slab was cut from the crystal at rev-vdW-DF2's lattice (a = 3.149 Å), and is 8.2 Å thick, with its lowest 45% of atoms held. It has narrow (110) terraces, between close-packed steps. In rev-vdW-DF2's tests of this slab with Cl, CO and an adatom, a finer k-mesh than the energies' moved an energy of adsorption by up to 0.02 eV (0.9%), a wider cell (where the site was the same) by 0.010 eV (0.5%), and more held layers by 0.007 eV (0.4%), where the percentages are of those energies' mean size.", "method": "Plane-wave PAW DFT in our DFT code. rev-vdW-DF2 made the structures and vibrations, from starts that learned potentials proposed, and r²SCAN+rVV10, optB88-vdW and RPBE are single points on those structures. optB88-vdW is close kin to rev-vdW-DF2, so their agreement shows little, and RPBE has no dispersion, so it binds large fragments too weakly. A star marks what is adsorbed. Each fragment is alone in its cell on a clean face, where a film that grows is crowded and rough. Energies are electronic, with no zero-point energy unless they say so. The slab is Mo66, with its lowest 30 atoms held, in a cell of 1.11 nm² by 25 Å, with a dipole correction. Its k-mesh is 2×2 shifted for structures and 3×3 for energies, which are extrapolated from a Gaussian smearing of 0.2 eV. Each energy had a search for lower electronic states. rev-vdW-DF2's also tested for a magnet, and the other methods have spin only where it found one. Wavenumbers are with the slab held still, so by the reduced mass the stretch of a bond to one of its atoms is too low, by up to about half where that atom is much the lighter. Reactants and products are each at their lowest found, and apart, from runs that aren't among those timed here. Atoms count as bonded within 1.22 times the sum of their covalent radii plus 0.1 Å, and hollows of different stacking aren't told apart.", "search": "The learned potential PET-MAD began 18 scans and 40 guesses with the bonds half made, and refined the lowest, which it also tried at 24 other places. Another learned potential climbed from 32 copies of the lowest tops. DFT tried 2 of the lowest paths, and a lower one may exist. Moves between sites and conformers are taken to be faster than the step. One calculator jumped between all these structures, which is the likely cause of any warning on its trajectory's energy.", "known_errors": ["Against 15 barriers of small molecules on Ru, Rh, Ir and NiAl, derived from measurements (three are those of functionals that match molecular beams, one of them RPBE), the mean absolute error was 0.41 eV (46% of the mean size) in rev-vdW-DF2, 0.50 (55%) in r²SCAN+rVV10, 0.35 (39%) in optB88-vdW and 0.16 (18%) in RPBE. On average rev-vdW-DF2 put the 7 from the gas 0.56 eV (77%) too low, the 5 splittings on the surface 0.29 eV (31%) too low and the 3 recombinations 0.28 eV (22%) too high. In rev-vdW-DF2, 29 differences between them of over 0.2 eV (0.87 on average) were 58% off, and 86% had the right sign. So rev-vdW-DF2 missed our pass mark (0.2 eV and 25%, with differences under 50% off and 85% right in sign). RPBE met it. Trends between faces are barely tested. No measured case had a halogen, a precursor or a large ligand, or was on Mo or a silicide.", "A random 162 steps were searched again on PET-MAD alone, about three times as hard and from another seed. In rev-vdW-DF2 its top was over 0.1 eV lower (about 14% of a typical barrier) in 24, and that much higher in 11. Only 10 of the lower ones were converged saddles that lead to the products, and those were at most 0.5 eV lower.", "As a test of the program alone, VASP made r²SCAN+rVV10 single points on the same structures for 1099 steps of smaller fragments without spin. Its barriers differed from our DFT code's by a mean 0.004 eV (0.6% of their mean size), and by at most 0.03."], "outcome": "The top is a saddle that was converged on DFT's forces, with a negative curvature along its mode. DFT relaxations from its two sides gave the structures before and after it. Those could stop at 0.05 eV/Å, so either may be a shelf and no true minimum.", "top_above_the_reactants_eV": {"rev-vdW-DF2": 0.65, "r²SCAN+rVV10": 0.63, "optB88-vdW": 0.64, "RPBE": 0.69, "range": "0.06 eV, 9% of their mean size (0.02 eV without RPBE)"}, "reaction_energy_eV": {"rev-vdW-DF2": -0.31, "r²SCAN+rVV10": -0.43, "optB88-vdW": -0.33, "RPBE": -0.34, "range": "0.12 eV, 34% of their mean size (0.12 eV without RPBE)", "signs": "agree"}, "rates": {"about": "By transition-state theory, at kT/h over the highest in free energy of the top and the two sides, with no tunnelling, diffusion or count of equivalent paths. Where two fragments meet, a constant is per site, and is to be multiplied by both coverages. The adsorbate's atoms vibrate harmonically on a rigid slab, with imaginary modes and those under 50 cm⁻¹ raised to that, which understates the entropy of what is loosely bound.", "°C": [200, 300, 400], "forward": {"rev-vdW-DF2_zero_point_change_to_the_top_eV": -0.06, "rev-vdW-DF2_prefactor_over_the_top_at_300_°C_per_s": "4.8e+12", "log10_rate_constant_per_s": {"rev-vdW-DF2": [6.4, 7.5, 8.3], "r²SCAN+rVV10": [6.5, 7.6, 8.4], "optB88-vdW": [6.4, 7.5, 8.3], "RPBE": [5.9, 7.1, 8.0], "range": [0.6, 0.5, 0.4], "range_without_RPBE": [0.1, 0.1, 0.1]}}, "backward": {"rev-vdW-DF2_zero_point_change_to_the_top_eV": -0.02, "rev-vdW-DF2_prefactor_over_the_top_at_300_°C_per_s": "4.6e+12", "log10_rate_constant_per_s": {"rev-vdW-DF2": [2.7, 4.5, 5.7], "r²SCAN+rVV10": [1.6, 3.5, 4.9], "optB88-vdW": [2.6, 4.4, 5.6], "RPBE": [1.9, 3.8, 5.1], "range": [1.1, 1.0, 0.8], "range_without_RPBE": [1.1, 1.0, 0.8]}}}, "in_rev-vdW-DF2": {"apart": {"BOH*": "B to 4 Mo; O to 1 Mo", "B*": "B to 4 Mo", "OH*": "O to 2 Mo"}, "along_the_path": {"before": {"eV_against_the_top_on_the_structures_mesh": -0.65, "parting_B1–O2_Å": 1.45, "bonded": "B to 4 Mo; O to 1 Mo"}, "top": {"eV_against_the_top_on_the_structures_mesh": 0.0, "parting_B1–O2_Å": 2.01, "bonded": "B to 5 Mo; O to 2 Mo"}, "after": {"eV_against_the_top_on_the_structures_mesh": -0.64, "parting_B1–O2_Å": 3.03, "bonded": "B to 4 Mo; O to 2 Mo"}}, "at_the_top": {"bonds_to_the_slab_Å": {"B1–Mo(s)": [2.13, 2.21, 2.39, 2.52, 2.79], "O2–Mo(s)": [2.16, 2.24]}, "own_bonds_Å": {"O2–H3": 0.98}, "bader_charge_e": -1.07, "bader_charges_e": {"B1": -0.44, "O2": -1.19, "H3": 0.57}, "work_function_eV": {"clean": 4.45, "with_it": 4.14}, "d_band_centre_of_the_bonded_atoms_when_clean_eV": -0.2, "largest_move_of_a_slab_atom_Å": 0.17, "wavenumbers_cm-1": "316i 221 265 346 414 491 525 624 3587", "structure_Å": "B1 0.00 0.00 0.16; O2 -1.36 -0.71 1.47; H3 -1.24 -0.76 2.44; Mo(s) 0.93 -1.57 -1.39; Mo(s) -1.15 0.34 -1.60; Mo(s) -0.14 2.66 -0.67; Mo(s) 1.86 0.85 -0.67; Mo(s) -1.02 -2.30 0.05; Mo(s) -3.09 -0.39 0.09"}}, "run_times": ["a search for a fragment's poses with the learned potential PET-MAD (69 atoms): 188 s on 16 vCPUs (AMD EPYC).", "a search for a step's saddles with the learned potential PET-MAD (69 atoms): 593 s on 16 vCPUs (Intel Xeon).", "rev-vdW-DF2 search for a saddle and its ends in our DFT code, with the learned potential PET-MAD choosing the steps (69 atoms): 1,674 s on 16 vCPUs (Intel Xeon).", "rev-vdW-DF2 relaxation of a slab in our DFT code (66 atoms): 29 s on 16 vCPUs (AMD EPYC).", "rev-vdW-DF2 single point on a slab in our DFT code, with a search for lower electronic states, 3 runs (66 to 69 atoms): 16 to 1,688 s each on 16 vCPUs (AMD EPYC, Intel Xeon).", "r²SCAN+rVV10 single point on a slab in our DFT code, with a search for lower electronic states, 2 runs (66 to 69 atoms): 117 to 327 s each on 16 vCPUs (AMD EPYC, Intel Xeon).", "optB88-vdW single point on a slab in our DFT code, with a search for lower electronic states, 2 runs (66 to 69 atoms): 36 to 52 s each on 16 vCPUs (AMD EPYC).", "RPBE single point on a slab in our DFT code, with a search for lower electronic states, 2 runs (66 to 69 atoms): 34 to 43 s each on 16 vCPUs (AMD EPYC).", "searches for saddles and their ends with a learned potential, and not DFT (69 atoms): 29 s on one shared H100.", "rev-vdW-DF2 force constants of an adsorbate by finite differences in our DFT code (69 atoms): 866 s on 16 vCPUs (Intel Xeon)."]}